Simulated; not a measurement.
{"formula": "WCo3", "space_group": "Pm-3m", "property": "phonon-limited electrical resistivity", "method": {"name": "An attempt at harmonic phonons and their coupling to each spin's electrons by linear response in PBEsol, without spin–orbit coupling, and then at the Boltzmann equation with the spins held as they came out, whose result our own script scales to the converged plasma energies", "program": "dft"}, "notes": ["Its metals are perfectly ordered here, and a real alloy of them may not be. The resistivity is the ordered model's. Scattering by disorder is left out, and can far outweigh the phonons', so the disordered alloy's may be many times higher.", "Magnons and disorder of the spins are left out. They add to the resistivity and mix the two spins' currents, the more so the nearer the ordering temperature is, which isn't calculated here. Spin–orbit coupling, which mixes the spins, is left out too, and may matter with W.", "These numbers are for spins that are held in order, which can itself make directions differ. If the real crystal orders only below 300 K, or not at all, then at 300 K its current isn't polarised, and any disordered moments may scatter more than the phonons do.", "It's in PBEsol since we don't run r²SCAN's linear response on magnets.", "The remaining notes are on the crystal's structure and ground state.", "r²SCAN puts the magnetic metals Cr, Fe and Co too low in energy beside many of their compounds, so one that has been made can seem unstable, most of all where that element is among its competing phases.", "r²SCAN can give a metal moments that are too large, or that the real one lacks, and can choose the wrong order."], "caution": "Some of these results are doubtful; see the notes after them.", "values": {"resistivity_300K_microohm_cm": null}, "structure": {"cell": {"a": 3.565}, "sites": [["W", "1a", 0, 0, 0], ["Co", "3c", 0, 0.5, 0.5]], "relaxed_in": "r²SCAN", "starting_structure": "a calculated one from the Open Quantum Materials Database"}, "ground_state": {"method": "r²SCAN", "program": "dft", "energy_above_hull_meV_per_atom": 147, "magnetic_order": "ferromagnetic"}, "notes_on_the_results": {"notes": ["No value is given. PBEsol loses or turns 53% of its moments, so the response would be of another state than the ground state's. Either state may be the real one.", "Its moments change by 100% with the smearing and k-points of the linear response, so they are too fragile for it. The run's numbers follow all the same. They may be far off.", "The DFT code relaxed the crystal again in PBEsol, starting from the ground state's magnetic order, where its volume is 1.2% smaller. The moments within its atoms' spheres are 54% below the ground state's, and its net moment is 0.56 μB per formula unit, against the ground state's 1.02. Linear response gave its harmonic phonons and their coupling to each spin's electrons, on a mesh that stands for a supercell 12 Å wide.", "With the spins held as they came out, the Boltzmann equation gives a perfect crystal 19.0 μΩ cm from phonons at 300 K. The mean free path, weighted by the current, is 7.09 nm.", "Carriers, in PBEsol: those of each spin have a plasma energy of 2.92 eV and 0.65 states per eV per atom, with λ = 0.29 and λ_tr = 0.34. λ_tr counts each collision by how much it turns the current.", "The two spins conduct alike along every direction, so the current isn't polarised.", "By Drude's formula, the resistivity is scaled from the plasma energies on the Fermi surface's mesh to the converged ones. On half as many points along each axis of that mesh, it differs by 1%. For a spin that carries much of the current, the density of states on the mesh for the Fermi surface is 4% above the converged one, so λ is probably about as much too high. The phonons' own mesh wasn't refined.", "The remaining notes are on the crystal's structure and ground state.", "Another structure of this formula, a measured one (COD 1524836) in space group P6_3/mmc, lies 59 meV per atom below the crystal."], "on_the_method": {"known_error": "It leaves out magnons and disorder of the spins, and in our tests it gave 0.24 to 0.79 times the measured resistivities of seven magnets that are ordered at 300 K, and Fe's current a polarisation of 21%, against 77% measured in a film (arXiv:2412.20531). Those runs had passed the checks that this one failed."}}, "run_times": {"this_property": ["PBEsol single point (4 atoms, 256 k-points, spin-polarised): 6 s on 4 vCPUs (Intel Xeon).", "PBEsol relaxation, 2 runs (4 atoms, spin-polarised, 5 steps): 13 s (864 k-points) and 29 s (4,394 k-points) on 4 vCPUs (Intel Xeon).", "PBEsol DFPT electron–phonon coupling with its ground state and Boltzmann resistivity (4 atoms, 864 k-points, 32-point q-mesh, 16,384-point fine k- and q-mesh, spin-polarised): 7.1 min on 16 vCPUs (AMD EPYC).", "Together these used 2.0 vCPU-hours."]}}